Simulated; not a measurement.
{"formula": "Tl2Fe3S4", "space_group": "Ibam", "property": "magnetic ground state among collinear orders", "method": {"name": "r²SCAN", "program": "dft", "known_error": "On insulators without a U in our tests, it told rightly whether a magnet has a net moment or is an antiferromagnet in 124 of 135, missed measured ordered moments by 0.4 μB on average, and gave an order to 9 of 22 that really have none. Its competing phases and elements may have used one too. Put on one zero, their energies agreed within 0.13 meV per atom in nine of ten, but about one magnetic run in fifty ended in another state."}, "notes": ["The moments are spins alone, and a site's is that within a sphere whose radius is about 0.4 of its atom's shortest bond.", "A label such as Fe1 counts that element's sites, in the structure's order.", "The values with spin–orbit coupling rest on a further run, with no atom moved and the spins started along c. All the others leave it out.", "r²SCAN's large moments can open a gap in a chalcogenide or pnictide of Fe, Co or Ni that is really a metal, as FeSe is, though a real gap may also be over twice as wide."], "caution": "Some of these results are doubtful; see the notes after them.", "structure": {"cell": {"a": 5.397, "b": 10.543, "c": 13.666}, "sites": [["Tl", "8j", 0.237, 0.3759, 0], ["Fe", "4a", 0, 0, 0.25], ["Fe", "8g", 0, 0.2584, 0.25], ["S", "16k", 0.2389, 0.1285, 0.1487]], "relaxed_in": "r²SCAN", "starting_structure": "a measured one from the Crystallography Open Database"}, "values": {"magnetic_order": "antiferromagnetic", "kind_of_order_is_decided_in_this_method": true, "net_moment_μB_per_formula_unit": 0.0, "site_moments_μB": {"Fe1": [3.24, -3.24], "Fe2": [3.17, -3.17], "S": [0.16, -0.16, 0.07, -0.07]}, "with_spin_orbit": {"sizes_of_spin_moments_μB": {"Fe": 3.19, "S": 0.11}}, "without_it_on_the_same_k_points": {"sizes_of_spin_moments_μB": {"Fe": 3.19, "S": 0.11}}, "list_of_orders": [{"order": "the ground state's order (spins opposed in none of the Fe1–Fe2 pairs at 2.76 Å, half of the Fe2–Fe2 pairs at 2.80 Å, none at 5.02 Å and half of the Fe1–Fe1 pairs at 6.80 Å)", "energy_meV_per_magnetic_atom": -114}, {"order": "spins opposed in none of the Fe1–Fe2 pairs at 2.76 Å, half of the Fe2–Fe2 pairs at 2.80 Å, all at 5.02 Å and all of the Fe1–Fe1 pairs at 6.80 Å", "energy_meV_per_magnetic_atom": -113}, {"order": "spins opposed in none of the Fe1–Fe2 pairs at 2.76 Å, half of the Fe2–Fe2 pairs at 2.80 Å, all at 5.02 Å and none of the Fe1–Fe1 pairs at 6.80 Å", "energy_meV_per_magnetic_atom": -112}, {"order": "spins opposed in all of the Fe1–Fe2 pairs at 2.76 Å, none of the Fe2–Fe2 pairs at 2.80 Å, none at 5.02 Å and none of the Fe1–Fe1 pairs at 6.80 Å", "energy_meV_per_magnetic_atom": -95}, {"order": "parallel spins", "energy_meV_per_magnetic_atom": 0}]}, "ground_state": {"method": "r²SCAN", "program": "dft", "energy_above_hull_meV_per_atom": 0}, "notes_on_the_results": {"notes": ["By their coarse meshes of k-points, the list's energies can be several meV off.", "Spins are opposed in half of the Fe2–Fe2 pairs at 2.70 Å and in none of the Fe1–Fe2 pairs at 2.72 Å. The spins form (101) layers 2.5 Å apart, two up and two down.", "This is the lowest state found from 25 collinear starts. The list's distances and energies, per Fe, are from rougher runs with fewer k-points, on the structure to which parallel spins first relaxed. With the two compared states relaxed and with the full k-points, this state lies 136 meV per Fe below parallel spins. The list leaves out further states, from −109 up. In the list, the state at 0 is a metal.", "Parallel spins gain 16.6 meV per Fe by a distortion that changes the crystal's symmetry, to which an opposed order led, and the comparison allows for that.", "In its magnetic order, a distortion strains the crystal by up to 0.4% and shifts atoms by up to 0.09 Å, which is averaged out in the structure that is given. Before that averaging, Fe2 has 4 S at 2.29 to 2.37 Å.", "The ground state's band edges weren't searched for again with spin–orbit coupling, so its gap with that may be too wide."]}}